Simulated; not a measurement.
{"formula": "Sc2TiRh5Si2", "space_group": "P4/mbm", "property": "electric field gradients and quadrupole couplings", "method": {"name": "r²SCAN", "program": "dft", "known_error": "In our tests on 74 crystals, 83 quadrupole couplings of various elements lay typically 10% from the measured ones, and within 25% four times in five, though small ones can be far off."}, "notes": ["The gradients are for atoms at rest. Vzz is the tensor's principal value of largest size. A coupling is the size of eQVzz/h, for the isotope's tabulated quadrupole moment Q (Stone, IAEA, INDC(NDS)-0833, 2021). A site's number counts its element's sites in the structure's order."], "caution": "Some of these results are doubtful; see the notes after them.", "structure": {"cell": {"a": 9.368, "c": 3.45}, "sites": [["Sc", "4g", 0.1721, 0.6721, 0], ["Ti", "2a", 0, 0, 0], ["Rh", "2c", 0, 0.5, 0.5], ["Rh", "8j", 0.0704, 0.2081, 0.5], ["Si", "4g", 0.3736, 0.8736, 0]], "relaxed_in": "r²SCAN", "starting_structure": "a calculated one from the Alexandria database"}, "values": {"sites": {"Sc": {"Vzz_1e21_V_per_m2": -1.56, "asymmetry": 0.68, "Vzz_axis": "at right angles to c (towards a neighbouring Si)", "isotope": "45Sc", "quadrupole_coupling_size_MHz": 8.27, "highest_NQR_line_MHz": 1.69}, "Ti": {"Vzz_1e21_V_per_m2": -1.93, "asymmetry": 0.0, "isotope": "49Ti", "quadrupole_coupling_size_MHz": 11.5, "highest_NQR_line_MHz": 2.47}, "Rh1": {"Vzz_1e21_V_per_m2": 4.18, "asymmetry": 0.27}, "Rh2": {"Vzz_1e21_V_per_m2": 5.5, "asymmetry": 0.68}, "Si": {"Vzz_1e21_V_per_m2": -1.55, "asymmetry": 0.03}}}, "ground_state": {"method": "r²SCAN", "program": "dft", "energy_above_hull_meV_per_atom": 26, "magnetic_order": "none"}, "notes_on_the_results": {"notes": ["At Ti, Rh1, Rh2 and Si, a coarser mesh of k-points may change the gradient by up to a quarter, or by 0.04 × 10²¹ V/m² where it is small."]}, "run_times": {"this_property": ["r²SCAN single point with electric field gradients, 2 runs (20 atoms): 14 s (288 k-points) and 17 s (600 k-points) on 16 vCPUs (AMD EPYC)."]}}